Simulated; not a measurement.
{"formula": "Fe2SiO4", "space_group": "Pnma", "property": "infrared spectrum", "method": {"name": "r²SCAN+U (U = 2.5 eV on Fe), from the harmonic vibrations at Γ and the Born charges, with those charges from Berry phases, and with the electronic permittivity in HSE06", "program": "dft", "known_error": "In our tests of r²SCAN on 200 measured infrared and Raman lines of 41 crystals, half of the frequencies were within 1.6% and nine in ten within 7%, soft ones worst, but no intensity was compared with a measurement; none of those tests was on a magnet."}, "notes": ["In our tests HSE06's electronic permittivity was 5% below the measured one in MnO, and 7 to 25% below PBEsol+U's in four oxides.", "By symmetry, the optical modes are 11Ag + 7B1g + 11B2g + 7B3g, seen in Raman spectra alone; 13B1u + 9B2u + 13B3u, seen in infrared spectra alone; and 10Au, seen in neither.", "Only a few kinds of bond are examined in naming a mode's motion, so it may also stretch others.", "The lines are at their harmonic, transverse frequencies. Stability away from Γ wasn't calculated. Intensities are areas, averaged over directions and for a mole of the formula as it's written. A relative one has the largest as 100, and is null where symmetry forbids the line. Brackets give the direction of the field that is absorbed. Only the main shares of the kinetic energy are given.", "The remaining notes are on the crystal's structure and ground state.", "In our tests on oxides, the gap in r²SCAN with a U missed measured ones by 0.5 eV on average, and was about as often too wide as too narrow.", "r²SCAN+U can choose the wrong magnetic order, or give one to a crystal that really has none."], "caution": "The crystal's structure or ground state is in some doubt; see the notes after the results.", "values": {"infrared_active_lines": 35, "strongest_line_cm-1": 870, "its_intensity_km_per_mol": 803, "total_intensity_km_per_mol": 4351, "highest_polar_longitudinal_frequency_cm-1": 1020, "lines": [{"frequency_cm-1": 41, "symmetry": "Au", "relative_intensity": null, "raman_active": false, "kinetic_energy": "Fe 51%, O 35%"}, {"frequency_cm-1": 91, "symmetry": "B3g", "relative_intensity": null, "raman_active": true, "kinetic_energy": "O 56%, Fe 41%"}, {"frequency_cm-1": 92, "symmetry": "B1g", "relative_intensity": null, "raman_active": true, "kinetic_energy": "O 77%, Fe 17%", "motion": "turns SiO₄ groups"}, {"frequency_cm-1": 107, "symmetry": "B3u (∥ a)", "relative_intensity": 0, "raman_active": false, "kinetic_energy": "Fe 56%, O 29%, Si 15%"}, {"frequency_cm-1": 121, "symmetry": "Ag", "relative_intensity": null, "raman_active": true, "kinetic_energy": "Fe 76%, O 19%"}, {"frequency_cm-1": 128, "symmetry": "B2u (∥ b)", "relative_intensity": 0, "raman_active": false, "kinetic_energy": "Fe 94%"}, {"frequency_cm-1": 132, "symmetry": "Au", "relative_intensity": null, "raman_active": false, "kinetic_energy": "Fe 74%, O 19%"}, {"frequency_cm-1": 144, "symmetry": "B1u (∥ c)", "relative_intensity": 0, "raman_active": false, "kinetic_energy": "Fe 83%"}, {"frequency_cm-1": 153, "symmetry": "Au", "relative_intensity": null, "raman_active": false, "kinetic_energy": "Fe 82%, O 17%"}, {"frequency_cm-1": 159, "symmetry": "B2g", "relative_intensity": null, "raman_active": true, "kinetic_energy": "Fe 81%"}, {"frequency_cm-1": 161, "symmetry": "B3g", "relative_intensity": null, "raman_active": true, "kinetic_energy": "O 59%, Fe 34%"}, {"frequency_cm-1": 165, "symmetry": "B2u (∥ b)", "relative_intensity": 0, "raman_active": false, "kinetic_energy": "Fe 92%"}, {"frequency_cm-1": 174, "symmetry": "B1g", "relative_intensity": null, "raman_active": true, "kinetic_energy": "O 57%, Fe 35%"}, {"frequency_cm-1": 174, "symmetry": "B3u (∥ a)", "relative_intensity": 5, "raman_active": false, "kinetic_energy": "Fe 85%"}, {"frequency_cm-1": 175, "symmetry": "Ag", "relative_intensity": null, "raman_active": true, "kinetic_energy": "Fe 66%, O 19%, Si 15%"}, {"frequency_cm-1": 178, "symmetry": "B1u (∥ c)", "relative_intensity": 0, "raman_active": false, "kinetic_energy": "Fe 93%"}, {"frequency_cm-1": 180, "symmetry": "B1u (∥ c)", "relative_intensity": 2, "raman_active": false, "kinetic_energy": "Fe 91%"}, {"frequency_cm-1": 181, "symmetry": "B3u (∥ a)", "relative_intensity": 3, "raman_active": false, "kinetic_energy": "Fe 83%"}, {"frequency_cm-1": 190, "symmetry": "B2u (∥ b)", "relative_intensity": 5, "raman_active": false, "kinetic_energy": "Fe 77%, O 21%"}, {"frequency_cm-1": 194, "symmetry": "B2g", "relative_intensity": null, "raman_active": true, "kinetic_energy": "Fe 44%, O 39%, Si 17%"}, {"frequency_cm-1": 194, "symmetry": "Au", "relative_intensity": null, "raman_active": false, "kinetic_energy": "Fe 70%, O 29%"}, {"frequency_cm-1": 222, "symmetry": "B1u (∥ c)", "relative_intensity": 0, "raman_active": false, "kinetic_energy": "Fe 44%, O 30%, Si 26%"}, {"frequency_cm-1": 238, "symmetry": "Au", "relative_intensity": null, "raman_active": false, "kinetic_energy": "Fe 55%, O 44%"}, {"frequency_cm-1": 243, "symmetry": "Ag", "relative_intensity": null, "raman_active": true, "kinetic_energy": "O 46%, Fe 32%, Si 22%", "motion": "shifts SiO₄ groups"}, {"frequency_cm-1": 244, "symmetry": "B2u (∥ b)", "relative_intensity": 3, "raman_active": false, "kinetic_energy": "O 82%, Fe 17%", "motion": "turns SiO₄ groups"}, {"frequency_cm-1": 251, "symmetry": "Ag", "relative_intensity": null, "raman_active": true, "kinetic_energy": "O 56%, Fe 22%, Si 21%", "motion": "shifts SiO₄ groups"}, {"frequency_cm-1": 254, "symmetry": "B3u (∥ a)", "relative_intensity": 21, "raman_active": false, "kinetic_energy": "Fe 80%, O 18%"}, {"frequency_cm-1": 267, "symmetry": "B1g", "relative_intensity": null, "raman_active": true, "kinetic_energy": "O 64%, Fe 36%", "motion": "stretches Fe–O"}, {"frequency_cm-1": 267, "symmetry": "B2g", "relative_intensity": null, "raman_active": true, "kinetic_energy": "Fe 53%, O 24%, Si 23%"}, {"frequency_cm-1": 273, "symmetry": "B3u (∥ a)", "relative_intensity": 22, "raman_active": false, "kinetic_energy": "Fe 66%, O 29%"}, {"frequency_cm-1": 280, "symmetry": "B2g", "relative_intensity": null, "raman_active": true, "kinetic_energy": "O 61%, Si 26%", "motion": "shifts SiO₄ groups"}, {"frequency_cm-1": 289, "symmetry": "Au", "relative_intensity": null, "raman_active": false, "kinetic_energy": "O 85%", "motion": "turns SiO₄ groups"}, {"frequency_cm-1": 294, "symmetry": "B1g", "relative_intensity": null, "raman_active": true, "kinetic_energy": "O 62%, Si 29%", "motion": "shifts SiO₄ groups"}, {"frequency_cm-1": 297, "symmetry": "B2u (∥ b)", "relative_intensity": 44, "raman_active": false, "kinetic_energy": "Fe 53%, O 35%", "motion": "stretches Fe–O"}, {"frequency_cm-1": 297, "symmetry": "B3g", "relative_intensity": null, "raman_active": true, "kinetic_energy": "O 62%, Si 27%", "motion": "shifts SiO₄ groups"}, {"frequency_cm-1": 298, "symmetry": "B1u (∥ c)", "relative_intensity": 47, "raman_active": false, "kinetic_energy": "O 48%, Fe 41%", "motion": "stretches Fe–O"}, {"frequency_cm-1": 300, "symmetry": "Ag", "relative_intensity": null, "raman_active": true, "kinetic_energy": "O 92%", "motion": "turns SiO₄ groups"}, {"frequency_cm-1": 302, "symmetry": "B3g", "relative_intensity": null, "raman_active": true, "kinetic_energy": "O 85%", "motion": "stretches Fe–O"}, {"frequency_cm-1": 305, "symmetry": "Au", "relative_intensity": null, "raman_active": false, "kinetic_energy": "Fe 46%, O 46%", "motion": "stretches Fe–O"}, {"frequency_cm-1": 313, "symmetry": "B2g", "relative_intensity": null, "raman_active": true, "kinetic_energy": "O 97%", "motion": "turns SiO₄ groups"}, {"frequency_cm-1": 321, "symmetry": "B1u (∥ c)", "relative_intensity": 0, "raman_active": false, "kinetic_energy": "O 60%, Fe 32%", "motion": "stretches Fe–O"}, {"frequency_cm-1": 332, "symmetry": "B3u (∥ a)", "relative_intensity": 2, "raman_active": false, "kinetic_energy": "Fe 48%, O 43%", "motion": "stretches Fe–O"}, {"frequency_cm-1": 353, "symmetry": "B1u (∥ c)", "relative_intensity": 8, "raman_active": false, "kinetic_energy": "Fe 48%, O 45%", "motion": "stretches Fe–O"}, {"frequency_cm-1": 354, "symmetry": "B3u (∥ a)", "relative_intensity": 0, "raman_active": false, "kinetic_energy": "O 86%", "motion": "turns SiO₄ groups"}, {"frequency_cm-1": 364, "symmetry": "B1g", "relative_intensity": null, "raman_active": true, "kinetic_energy": "O 98%", "motion": "bends SiO₄ groups"}, {"frequency_cm-1": 366, "symmetry": "B2u (∥ b)", "relative_intensity": 12, "raman_active": false, "kinetic_energy": "O 93%", "motion": "turns SiO₄ groups"}, {"frequency_cm-1": 377, "symmetry": "Ag", "relative_intensity": null, "raman_active": true, "kinetic_energy": "O 97%", "motion": "bends SiO₄ groups"}, {"frequency_cm-1": 397, "symmetry": "B2g", "relative_intensity": null, "raman_active": true, "kinetic_energy": "O 96%", "motion": "bends SiO₄ groups"}, {"frequency_cm-1": 406, "symmetry": "B3g", "relative_intensity": null, "raman_active": true, "kinetic_energy": "O 96%", "motion": "bends SiO₄ groups"}, {"frequency_cm-1": 430, "symmetry": "Au", "relative_intensity": null, "raman_active": false, "kinetic_energy": "O 96%", "motion": "bends SiO₄ groups"}, {"frequency_cm-1": 439, "symmetry": "B2u (∥ b)", "relative_intensity": 5, "raman_active": false, "kinetic_energy": "O 97%", "motion": "bends SiO₄ groups"}, {"frequency_cm-1": 455, "symmetry": "B1u (∥ c)", "relative_intensity": 0, "raman_active": false, "kinetic_energy": "O 89%", "motion": "bends SiO₄ groups"}, {"frequency_cm-1": 463, "symmetry": "B2u (∥ b)", "relative_intensity": 26, "raman_active": false, "kinetic_energy": "O 71%, Si 27%", "motion": "bends SiO₄ groups"}, {"frequency_cm-1": 465, "symmetry": "B3u (∥ a)", "relative_intensity": 17, "raman_active": false, "kinetic_energy": "O 83%", "motion": "bends SiO₄ groups"}, {"frequency_cm-1": 467, "symmetry": "Au", "relative_intensity": null, "raman_active": false, "kinetic_energy": "O 70%, Si 25%", "motion": "bends SiO₄ groups"}, {"frequency_cm-1": 493, "symmetry": "B3u (∥ a)", "relative_intensity": 9, "raman_active": false, "kinetic_energy": "O 78%, Si 19%", "motion": "bends SiO₄ groups"}, {"frequency_cm-1": 496, "symmetry": "B1u (∥ c)", "relative_intensity": 0, "raman_active": false, "kinetic_energy": "O 87%", "motion": "bends SiO₄ groups"}, {"frequency_cm-1": 498, "symmetry": "Ag", "relative_intensity": null, "raman_active": true, "kinetic_energy": "O 82%, Si 18%", "motion": "bends SiO₄ groups"}, {"frequency_cm-1": 532, "symmetry": "B2g", "relative_intensity": null, "raman_active": true, "kinetic_energy": "O 83%", "motion": "bends SiO₄ groups"}, {"frequency_cm-1": 539, "symmetry": "B1u (∥ c)", "relative_intensity": 39, "raman_active": false, "kinetic_energy": "O 70%, Si 29%", "motion": "bends SiO₄ groups"}, {"frequency_cm-1": 548, "symmetry": "B3g", "relative_intensity": null, "raman_active": true, "kinetic_energy": "O 86%", "motion": "bends SiO₄ groups"}, {"frequency_cm-1": 552, "symmetry": "B1g", "relative_intensity": null, "raman_active": true, "kinetic_energy": "O 87%", "motion": "bends SiO₄ groups"}, {"frequency_cm-1": 560, "symmetry": "B3u (∥ a)", "relative_intensity": 0, "raman_active": false, "kinetic_energy": "O 70%, Si 26%", "motion": "bends SiO₄ groups"}, {"frequency_cm-1": 563, "symmetry": "Ag", "relative_intensity": null, "raman_active": true, "kinetic_energy": "O 74%, Si 25%", "motion": "bends SiO₄ groups"}, {"frequency_cm-1": 579, "symmetry": "B2g", "relative_intensity": null, "raman_active": true, "kinetic_energy": "O 76%, Si 23%", "motion": "bends SiO₄ groups"}, {"frequency_cm-1": 821, "symmetry": "Ag", "relative_intensity": null, "raman_active": true, "kinetic_energy": "O 89%", "motion": "stretches Si–O"}, {"frequency_cm-1": 826, "symmetry": "B3u (∥ a)", "relative_intensity": 8, "raman_active": false, "kinetic_energy": "O 95%", "motion": "stretches Si–O"}, {"frequency_cm-1": 826, "symmetry": "B2g", "relative_intensity": null, "raman_active": true, "kinetic_energy": "O 91%", "motion": "stretches Si–O"}, {"frequency_cm-1": 827, "symmetry": "B1u (∥ c)", "relative_intensity": 7, "raman_active": false, "kinetic_energy": "O 99%", "motion": "stretches Si–O symmetrically"}, {"frequency_cm-1": 845, "symmetry": "Ag", "relative_intensity": null, "raman_active": true, "kinetic_energy": "O 68%, Si 32%", "motion": "stretches Si–O antisymmetrically"}, {"frequency_cm-1": 847, "symmetry": "B2g", "relative_intensity": null, "raman_active": true, "kinetic_energy": "O 64%, Si 36%", "motion": "stretches Si–O antisymmetrically"}, {"frequency_cm-1": 865, "symmetry": "B3u (∥ a)", "relative_intensity": 57, "raman_active": false, "kinetic_energy": "O 64%, Si 35%", "motion": "stretches Si–O antisymmetrically"}, {"frequency_cm-1": 870, "symmetry": "B2u (∥ b)", "relative_intensity": 100, "raman_active": false, "kinetic_energy": "O 58%, Si 42%", "motion": "stretches Si–O antisymmetrically"}, {"frequency_cm-1": 873, "symmetry": "B3g", "relative_intensity": null, "raman_active": true, "kinetic_energy": "O 56%, Si 44%", "motion": "stretches Si–O antisymmetrically"}, {"frequency_cm-1": 902, "symmetry": "Au", "relative_intensity": null, "raman_active": false, "kinetic_energy": "O 57%, Si 43%", "motion": "stretches Si–O antisymmetrically"}, {"frequency_cm-1": 909, "symmetry": "B1g", "relative_intensity": null, "raman_active": true, "kinetic_energy": "O 55%, Si 45%", "motion": "stretches Si–O antisymmetrically"}, {"frequency_cm-1": 915, "symmetry": "B1u (∥ c)", "relative_intensity": 59, "raman_active": false, "kinetic_energy": "O 57%, Si 42%", "motion": "stretches Si–O antisymmetrically"}, {"frequency_cm-1": 927, "symmetry": "Ag", "relative_intensity": null, "raman_active": true, "kinetic_energy": "O 58%, Si 42%", "motion": "stretches Si–O antisymmetrically"}, {"frequency_cm-1": 940, "symmetry": "B2g", "relative_intensity": null, "raman_active": true, "kinetic_energy": "O 59%, Si 41%", "motion": "stretches Si–O antisymmetrically"}, {"frequency_cm-1": 942, "symmetry": "B3u (∥ a)", "relative_intensity": 7, "raman_active": false, "kinetic_energy": "O 57%, Si 43%", "motion": "stretches Si–O antisymmetrically"}, {"frequency_cm-1": 947, "symmetry": "B1u (∥ c)", "relative_intensity": 34, "raman_active": false, "kinetic_energy": "O 58%, Si 41%", "motion": "stretches Si–O antisymmetrically"}]}, "structure": {"cell": {"a": 10.501, "b": 6.102, "c": 4.833}, "sites": [["Fe", "4a", 0, 0, 0], ["Fe", "4c", 0.22, 0.25, 0.4846], ["Si", "4c", 0.4024, 0.25, 0.9306], ["O", "4c", 0.0461, 0.25, 0.709], ["O", "4c", 0.4087, 0.25, 0.2671], ["O", "8d", 0.1664, 0.5365, 0.291]], "relaxed_in": "r²SCAN+U (U = 2.5 eV on Fe)", "starting_structure": "a measured one from the Crystallography Open Database"}, "ground_state": {"method": "r²SCAN+U", "program": "dft", "energy_above_hull_meV_per_atom": 0, "magnetic_order": "antiferromagnetic"}, "notes_on_the_results": {"notes": ["The Born charges, as means over directions and each element's atoms, are 2.29 for Fe, 3.11 for Si and −1.92 for O. A line's dipole needn't follow from the mean Born charges, since their principal values run from 1.64 to 2.66 for Fe and from −2.55 to −1.54 for O.", "The remaining notes are on the crystal's structure and ground state.", "The lowest calculated mixture of competing phases rests on the fitted energy of Fe, with which that metal's compounds are usually off by 0.1 eV for each of its atoms, and seldom by over 0.3. Alloys and other metal-rich compounds of Fe are left out in r²SCAN+U, and one of them might lower the mixture."]}, "run_times": {"this_property": ["r²SCAN+U finite-difference Γ-point phonons with their ground state (28 atoms, 48 k-points, spin-polarised): 35 min on 16 vCPUs (AMD EPYC).", "r²SCAN+U single point with Berry-phase polarisation, 26 runs (28 atoms, 90 k-points, spin-polarised): 24 to 93 s each on 16 vCPUs (AMD EPYC), summing to 25 min.", "HSE06 single point (28 atoms, 18 k-points, spin-polarised): 8.1 min on 16 vCPUs (AMD EPYC).", "HSE06 DFPT permittivity and Born charges with their ground state (28 atoms, 18 k-points, further k-points of its own for the field's response, spin-polarised): 6.7 min on 32 vCPUs (AMD EPYC).", "Together these used 22 vCPU-hours."]}}